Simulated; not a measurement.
{"formula": "ScPd4Zn5", "space_group": "P4/mmm", "property": "relaxed structure and formation energy", "method": {"name": "r²SCAN", "program": "dft", "known_error": "On alloys and other crystals with few anions or none in our tests, it missed measured formation enthalpies by 0.05 eV per atom and volumes by 1.5% on average. Its competing phases and elements may have used any of our builds. Put on one zero, their energies agreed within 0.13 meV per atom in nine of ten, but about one magnetic run in fifty ended in another state."}, "notes": ["A learned potential took the relaxation's first steps, and DFT finished it. No distortion of lower symmetry was looked for, except any that an order of spins or orbitals brings, so the crystal may be unstable against one.", "The hull is built from a list of measured and predicted phases of these elements, in the same method. Most of those were relaxed by a learned potential and then loosely by DFT, which in a few left the potential's cell as it was.", "In our tests the cohesive energies of 22 transition metals missed by 0.4 eV per atom on average, and a compound carries its elements' errors in proportion.", "The states at the Fermi level are averaged over about 0.1 eV.", "A label such as Pd1 counts that element's sites, in the structure's order.", "The formation energy is relative to hcp Sc (ferromagnetic in r²SCAN, unlike the real metal; the moments lower that metal by about 40 meV per Sc atom), fcc Pd (ferromagnetic in r²SCAN, unlike the real metal; the moments lower that metal by about 10 meV per Pd atom) and hcp Zn.", "Our list of phases has no other structure of this formula, so none was compared."], "caution": "Some of these results are doubtful; see the notes after them.", "structure": {"cell": {"a": 3.12, "c": 15.161}, "sites": [["Sc", "1a", 0, 0, 0], ["Pd", "2g", 0, 0, 0.2129], ["Pd", "2g", 0, 0, 0.4045], ["Zn", "1d", 0.5, 0.5, 0.5], ["Zn", "2h", 0.5, 0.5, 0.1215], ["Zn", "2h", 0.5, 0.5, 0.3085]], "relaxed_in": "r²SCAN", "before_relaxation": {"source": "a calculated one from the Alexandria database", "space_group": "P4/mmm", "cell": {"a": 3.16, "c": 15.272}, "sites": [["Sc", "1a", 0, 0, 0], ["Pd", "2g", 0, 0, 0.2113], ["Pd", "2g", 0, 0, 0.404], ["Zn", "1d", 0.5, 0.5, 0.5], ["Zn", "2h", 0.5, 0.5, 0.1198], ["Zn", "2h", 0.5, 0.5, 0.3074]]}}, "values": {"formation_energy_eV_per_atom": -0.536, "energy_above_hull_meV_per_atom": 59, "cohesive_energy_eV_per_atom": 3.31, "band_gap_eV": 0.0, "states_at_fermi_level_per_eV_per_atom": 0.43, "unenhanced_sommerfeld_coefficient_mJ_per_K2_per_mol_of_atoms": 1.0, "density_g_per_cm3": 8.97, "volume_Å3_per_atom": 14.76, "magnetic_order": "antiferromagnetic", "kind_of_order_is_decided_in_this_method": false, "net_moment_μB_per_formula_unit": 0.0, "dimensions_of_bonding": 3, "is_polar": false, "nearest_neighbours_Å": {"Pd–Zn": 2.6, "Sc–Zn": 2.87}, "neighbours": {"Sc": "8 Zn at 2.87 Å, 4 Sc at 3.12 Å and 2 Pd at 3.23 Å", "Pd1": "8 Zn (4 at 2.60 and 4 at 2.64 Å), 5 Pd (1 at 2.91 and 4 at 3.12 Å) and 1 Sc at 3.23 Å", "Pd2": "8 Zn at 2.64 Å and 2 Pd at 2.89 and 2.91 Å", "Zn1": "8 Pd at 2.64 Å and 2 Zn at 2.90 Å", "Zn2": "4 Pd at 2.60 Å, 5 Zn (1 at 2.84 and 4 at 3.12 Å) and 4 Sc at 2.87 Å", "Zn3": "8 Pd at 2.64 Å and 6 Zn (1 at 2.84, 1 at 2.90 and 4 at 3.12 Å)"}, "lowest_mixture_of_other_formulas": [{"formula": "PdZn", "space_group": "P4/mmm", "share_of_atoms": 0.5, "formation_energy_eV_per_atom": -0.596, "structure_is_from": "the Materials Project"}, {"formula": "ScPdZn", "space_group": "Cmcm", "share_of_atoms": 0.3, "formation_energy_eV_per_atom": -0.739, "structure_is_from": "the Materials Project"}, {"formula": "PdZn3", "space_group": "I4/mmm", "share_of_atoms": 0.2, "formation_energy_eV_per_atom": -0.376, "structure_is_from": "the Materials Project"}], "energy_above_that_mixture_meV_per_atom": 59}, "notes_on_the_results": {"notes": ["In a separate calculation of its elastic constants at 0 K, a strain lowered the structure's energy, so it came out mechanically unstable. These values are for it undistorted.", "The magnetic order is undecided, since the lowest states are too close to rank with confidence. Only some starts reach its moments, and DFT often gives such a metal moments that the real one lacks, so this one's may not be real."]}, "run_times": {"relaxation_and_ground_state": ["The learned potential PET-MAD, first guess at the structure, which DFT may not use (10 atoms): 14 s on 4 vCPUs (Intel Xeon).", "r²SCAN single point, 7 runs (10 atoms): from 9 s (64 k-points, spin-polarised) to 40 s (576 k-points, spin-polarised) on 4 vCPUs (AMD EPYC), summing to 2.2 min.", "r²SCAN single point, 6 runs (20 atoms, spin-polarised): from 13 s to 35 s (both of those: 128 k-points, light settings) on 16 vCPUs, summing to 2.5 min.", "r²SCAN relaxation (10 atoms, 288 k-points, 6 steps): 8 s on 16 vCPUs (AMD EPYC).", "r²SCAN single point with band energies (20 atoms, 288 k-points, bands at 120 k-points, spin-polarised): 53 s on 16 vCPUs (AMD EPYC).", "Together these used 66 vCPU-minutes."]}}